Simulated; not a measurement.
{"formula": "Na6MnTe4", "space_group": "P6_3mc", "property": "electric field gradients and quadrupole couplings", "method": {"name": "r²SCAN+rVV10", "program": "dft", "known_error": "In our tests on 74 crystals, none a known magnet or with a U, 83 quadrupole couplings lay typically 10% from the measured ones, but small ones can be far off, and in four salts with nearly degenerate d orbitals Fe's Mössbauer splittings were mostly 1.6 to 3 times too large."}, "notes": ["The gradients are for atoms at rest. Vzz is the tensor's principal value of largest size. A coupling is the size of eQVzz/h, for the isotope's tabulated quadrupole moment Q (Stone, IAEA, INDC(NDS)-0833, 2021). A site's number counts its element's sites in the structure's order.", "Spin–orbit coupling is left out, which can move the gradients at and beside Te. In our tests it moved some heavy elements' by next to nothing, and Bi's in Bi₂Se₃ by over half.", "The gradients are those of the magnetic state, whose order, uneven filling of the orbitals or slight distortion can give a site a gradient or an asymmetry that the structure's symmetry forbids. Where it makes a site's atoms differ, the largest is given. An NQR line leaves out the hyperfine field of that order, which would split it.", "The remaining notes are on the crystal's structure and ground state.", "Without a U, the gap in r²SCAN+rVV10 of a compound with moments on an open d shell can be several times too narrow.", "With spin–orbit coupling a gap in r²SCAN+rVV10 is usually too narrow, so it needn't be nearer the real one than the gap without.", "r²SCAN+rVV10 can choose the wrong magnetic order, or give one to a crystal that really has none."], "caution": "Some of these results are doubtful; see the notes after them.", "structure": {"cell": {"a": 9.999, "c": 7.62}, "sites": [["Na", "6c", 0.1498, 0.8502, 0], ["Na", "6c", 0.4738, 0.5262, 0.3271], ["Mn", "2b", "1/3", "2/3", 0.7056], ["Te", "2b", "1/3", "2/3", 0.0644], ["Te", "6c", 0.1842, 0.8158, 0.5964]], "relaxed_in": "r²SCAN+rVV10", "starting_structure": "a measured one from the Crystallography Open Database"}, "values": {"sites": {"Na1": {"Vzz_1e21_V_per_m2": -0.66, "asymmetry": 0.8, "Vzz_axis": "at right angles to c", "isotope": "23Na", "quadrupole_coupling_size_MHz": 1.66, "highest_NQR_line_MHz": 0.916}, "Na2": {"Vzz_1e21_V_per_m2": -0.15, "asymmetry": 0.4, "Vzz_axis": "at 76° to its shortest bond (to Te)", "isotope": "23Na", "quadrupole_coupling_size_MHz": 0.378, "highest_NQR_line_MHz": 0.194}, "Mn": {"Vzz_1e21_V_per_m2": 0.28, "asymmetry": 0.03, "isotope": "55Mn", "quadrupole_coupling_size_MHz": 2.26, "highest_NQR_line_MHz": 0.676}, "Te1": {"Vzz_1e21_V_per_m2": 2.81, "asymmetry": 0.02}, "Te2": {"Vzz_1e21_V_per_m2": 5.82, "asymmetry": 0.98}}}, "ground_state": {"method": "r²SCAN+rVV10", "program": "dft", "energy_above_hull_meV_per_atom": 6, "magnetic_order": "antiferromagnetic"}, "notes_on_the_results": {"notes": ["Where the asymmetry is near 1, Vzz's sign and axis say little.", "The remaining notes are on the crystal's structure and ground state.", "The ground state's band edges weren't searched for again with spin–orbit coupling, so its gap with that may be too wide."]}, "run_times": {"this_property": ["r²SCAN+rVV10 single point with electric field gradients (44 atoms, 48 k-points, spin-polarised): 3.9 min on 16 vCPUs (AMD EPYC)."]}}